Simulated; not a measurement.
{"formula": "Au6Sn12Ge", "space_group": "R-3", "property": "Bader charges", "method": {"name": "r²SCAN, with Bader's analysis of the density", "program": "our DFT code", "known_error": "In our tests on over 100 crystals, our DFT code's and VASP's mean charges of an element differed by 0.01 e in the median, and by about 0.3 e at most, in perchlorates, where our DFT code's match a calculation with all the electrons."}, "notes": ["Sites are numbered by element in the order of the structure's list, and are given only where an element's atoms differ by 0.05 e or more.", "A Bader charge is not an oxidation state: in a salt it's usually smaller, and in an alloy it also counts how the atoms share the space.", "Our own script averages the atoms' charges, and gives any maximum of the density on a bond between two like atoms of a non-metal or metalloid to those atoms.", "Electrons between the atoms, as in an electride, count as an atom's unless the density has a maximum there.", "The values leave out spin–orbit coupling.", "The remaining notes are on the crystal's structure and ground state.", "r²SCAN puts grey tin, the reference for Sn, about 0.1 eV per atom too far below white tin, the metal (against the real difference in Mehl et al., arXiv:2010.07168). So a metal's formation energy can be about 0.1 eV too high for each Sn atom, as our fit to measured intermetallics also finds, with a wide scatter. That changes its energy above the hull only where elemental Sn is a competing phase."], "structure": {"cell": {"a": 12.28, "c": 11.513}, "sites": [["Au", "18f", 0.0511, 0.2561, 0.6525], ["Sn", "18f", 0.0426, 0.2246, 0.4033], ["Sn", "18f", 0.0473, 0.2263, 0.8934], ["Ge", "3a", 0, 0, 0]], "relaxed_in": "r²SCAN", "starting_structure": "a calculated one from the Alexandria database"}, "values": {"mean_charges_e": {"Au": -0.99, "Sn": 0.52, "Ge": -0.34}, "charges_of_unlike_sites_e": {"Sn1": 0.57, "Sn2": 0.48}, "mean_basin_volumes_Å3": {"Au": 27.4, "Sn": 26.0, "Ge": 24.8}}, "ground_state": {"method": "r²SCAN", "program": "our DFT code", "energy_above_hull_meV_per_atom": 72, "magnetic_order": "none"}, "run_times": {"this_property": ["Our DFT code, r²SCAN single point with Bader charges (19 atoms, 176 k-points): 32 s on 16 vCPUs (Intel Xeon)."]}}